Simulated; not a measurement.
{"material": "amorphous Ta₃₁Ti₃₁Si₁₇Te₂₁ oxide", "nominal_atomic_percent": {"O": 68.3, "Si": 5.39, "Ta": 9.83, "Te": 6.66, "Ti": 9.83}, "how_its_cells_were_made": "The learned potential PET-MAD-S 1.6 cooled 6 melts of about 102 atoms (starting temperature 3500 to 4300 K) at 77 to 94 K/ps, with its pressure corrected to DFT's, to 45% of their starting temperature, and then to 300 K in a few ps. VASP, in r²SCAN+rVV10 without spin, then relaxed each glass's atoms and volume at 0 K. Springs kept the hot anions from pairing. So fast a quench leaves more disorder than a real glass has, and the composition may really crystallise or unmix.", "cell": "Number 2 of 6. One cell's values scatter about the glass's.", "atoms_in_the_cell": {"O": 69, "Si": 6, "Ta": 10, "Te": 6, "Ti": 10}, "structure": {"method": "A learned potential's quench, last relaxed in r²SCAN+rVV10 by our DFT code.", "cubic_cell_side_angstrom": 11.335, "positions_angstrom": {"O": [[1.15, 6.57, 3.88], [8.04, 10.14, 2.51], [10.28, 10.66, 0.51], [3.67, 4.42, 10.47], [1.95, 8.43, 5.99], [10.75, 7.45, 5.44], [5.63, 6.22, 10.52], [3.31, 1.73, 7.33], [6.17, 9.51, 4.13], [1.82, 11.15, 6.29], [1.01, 2.26, 5.56], [9.82, 3.38, 8.37], [9.23, 11.26, 8.85], [2.09, 2.29, 10.25], [1.34, 9.08, 0.1], [4.86, 2.07, 0.7], [8.88, 8.25, 7.17], [1.37, 3.93, 3.65], [10.59, 8.81, 9.73], [3.0, 11.28, 0.04], [0.96, 11.23, 9.72], [2.36, 2.16, 1.65], [1.19, 3.91, 8.16], [8.89, 8.28, 0.63], [4.04, 8.64, 10.71], [11.13, 6.92, 11.21], [7.39, 4.72, 8.92], [3.33, 9.22, 3.62], [5.27, 4.97, 4.93], [0.6, 6.54, 7.55], [1.85, 0.21, 3.5], [10.1, 6.11, 8.99], [6.31, 0.25, 7.76], [6.96, 1.17, 1.51], [6.21, 7.91, 0.99], [7.75, 10.89, 11.04], [0.07, 9.71, 4.54], [5.12, 2.6, 9.01], [4.15, 7.75, 7.56], [4.44, 0.44, 2.78], [10.32, 3.48, 1.5], [6.6, 6.68, 6.97], [7.73, 2.0, 9.53], [4.06, 9.97, 5.85], [0.14, 4.24, 10.74], [11.14, 8.44, 2.29], [10.12, 5.87, 2.69], [4.88, 3.12, 3.09], [10.22, 3.03, 4.11], [8.51, 10.34, 5.21], [4.77, 5.05, 7.94], [9.05, 5.47, 6.74], [2.88, 5.82, 6.05], [7.77, 7.47, 9.56], [4.83, 7.53, 4.96], [7.95, 3.29, 2.57], [10.92, 10.09, 7.16], [6.63, 3.8, 11.19], [3.42, 5.42, 3.04], [8.8, 5.63, 0.28], [1.83, 6.17, 9.84], [9.53, 1.19, 2.33], [0.13, 4.76, 5.76], [5.85, 5.08, 2.15], [8.78, 8.21, 4.08], [1.75, 8.71, 8.79], [1.22, 5.44, 1.51], [5.52, 0.29, 10.16], [3.54, 10.56, 8.63]], "Si": [[4.85, 4.75, 3.39], [4.66, 9.08, 4.59], [1.81, 5.36, 2.98], [0.28, 3.5, 4.76], [7.78, 9.53, 3.97], [9.49, 2.76, 2.67]], "Ta": [[4.74, 0.79, 8.5], [9.88, 9.15, 5.89], [4.84, 6.22, 6.36], [10.65, 5.29, 0.89], [1.79, 4.25, 9.88], [1.88, 10.07, 4.68], [6.3, 3.17, 1.59], [10.72, 8.82, 0.5], [10.6, 4.96, 7.57], [5.33, 4.38, 9.57]], "Te": [[1.48, 1.45, 7.22], [1.47, 1.06, 0.17], [5.3, 0.25, 0.91], [8.61, 3.63, 9.88], [4.59, 7.16, 0.44], [3.14, 1.68, 3.3]], "Ti": [[2.53, 9.66, 10.27], [10.5, 7.35, 3.58], [0.46, 7.24, 9.33], [1.36, 6.66, 5.83], [7.52, 0.24, 9.39], [7.7, 7.12, 11.28], [10.8, 10.42, 8.94], [8.65, 11.28, 1.31], [3.15, 9.12, 7.37], [8.13, 6.71, 7.89]]}}, "density": {"method": "The volume that VASP's r²SCAN+rVV10 gave after the learned potential's quench.", "known_error": "It was 4% from the measured density (root mean square) in 45 oxide glasses and dense films.", "g_per_cm3": 4.93}, "thermal_conductivity": {"method": "Calculated by the harmonic theory of Allen and Feldman, in r²SCAN+rVV10 without spin, by our plane-wave PAW DFT code. That relaxed the cell's atoms again at its volume, to 0.003 eV/Å, and found its force constants by perturbation theory, at 500 eV and Γ. They were interpolated to 4×4×4 wavevectors, with the long-ranged forces of the Born charges. A mode's diffusivity sums its couplings to the others by the heat flux, and we gave that sum's delta function a Gaussian's standard deviation of 1.2 meV, which is four spacings of the lower half of the modes. The modes have Bose–Einstein statistics, and the structure is frozen at every temperature. Anharmonicity, the long free paths of sound waves, any electrons' heat and a film's interfaces are left out.", "known_error": "It usually reads low, and it failed its check on films. For about 55 bulk oxide glasses at room temperature, it gave a median 0.8 of the measured value, and 0.65 to 1.1 for eight in ten. About a quarter of those were measured as diffusivities, which we multiplied by our own heat capacities. For 19 oxide and nitride films the median was 0.8 too, but that range was 0.5 to 1.6, and it predicted the changes between one laboratory's films no better than assuming none. In–Zn and In–Ga–Zn oxides read 0.45 to 0.75, and no oxide of Hf or Zr could be checked. Other temperatures are nearly unchecked, and the cold values can be much lower still, as Si₃N₄'s was at 100 K.", "at_300_k_w_per_m_k": 0.629, "along_x_y_and_z_at_300_k_w_per_m_k": [0.688, 0.603, 0.595], "by_temperature_w_per_m_k": {"100 K": 0.313, "150 K": 0.432, "200 K": 0.517, "250 K": 0.581, "300 K": 0.629, "400 K": 0.693, "500 K": 0.732, "600 K": 0.756}}, "dielectric_response": {"method": "Perturbation theory in r²SCAN+rVV10 by our DFT code, on a shifted 2×2×2 mesh, with the ions' part from the harmonic modes at Γ. One soft mode can dominate that part in a cell.", "known_error": "These weren't themselves checked against measurements. In 356 oxide cells both constants were a median 2% above those of a method in VASP, whose static constant erred by about 25% against measured oxides. That one was 1.6 to 1.8 times too high for five of nine films with much La or Zr, and only 0.4 to 0.6 of the four highest measured constants, those of Nb₂O₅, SrTa₂O₆, LaLuO₃ and a bismuth borate.", "electronic_dielectric_constant": 3.93, "static_dielectric_constant": 15.5, "mean_born_charges_e": {"O": -2.3, "Si": 3.9, "Ta": 6.14, "Te": 4.18, "Ti": 4.86}}, "run_times": ["r²SCAN+rVV10 relaxation, perturbation theory with a field and Allen–Feldman sums in our DFT code (101 atoms): 620 s on 16 vCPUs (AMD EPYC)."]}